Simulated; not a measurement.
{"formula": "TaFe4Ir", "space_group": "F-43m", "property": "magnetic moments under pressure", "method": {"name": "r²SCAN, from cells of slightly less and more volume with the shape and atoms relaxed, at 0 K", "program": "dft", "known_error": "In our tests of r²SCAN on three strongly magnetic metals, the net moment's fall with pressure was within 12% of the measured one in two of them, but three times too small in YFe₂, and in 29 crystals whose d ln m/d ln V was 1 or more, another meta-GGA found no magnetic order in half, and typically differed by a factor of two in the rest."}, "notes": ["The values leave out spin–orbit coupling.", "The remaining notes are on the crystal's structure and ground state.", "r²SCAN puts the magnetic metals Cr, Fe and Co too low in energy beside many of their compounds, so one that has been made can seem unstable, most of all where that element is among its competing phases.", "r²SCAN can give a metal moments that are too large, or that the real one lacks, and can choose the wrong order."], "structure": {"cell": {"a": 6.765}, "sites": [["Ta", "4a", 0, 0, 0], ["Fe", "16e", 0.6249, 0.6249, 0.6249], ["Ir", "4c", 0.25, 0.25, 0.25]], "relaxed_in": "r²SCAN", "starting_structure": "a calculated one from the Alexandria database"}, "values": {"log_moment_slope_with_log_volume": 1.18, "hydrostatic_bulk_modulus_GPa": 201}, "ground_state": {"method": "r²SCAN", "program": "dft", "energy_above_hull_meV_per_atom": 63, "magnetic_order": "ferrimagnetic"}, "notes_on_the_results": {"notes": ["With 2% less and more volume (steps of 0.02 in ln V), and the shape and atoms relaxed, in the same magnetic order, the pressure changes by +4.17 and −3.86 GPa, which is a bulk modulus of 201 GPa.", "The integral of the spin density's size, which is 2.05 μB per atom, changes by −2.42% when squeezed and by +2.30% when stretched, so d ln m/d ln V is 1.18. The net moment changes by −0.264 and +0.243 μB per formula unit."]}, "run_times": {"this_property": ["r²SCAN relaxation in a fixed cell, 3 runs (6 atoms, 11×11×11 k-mesh, spin-polarised): from 9 s (1 step) to 29 s (3 steps) on 16 vCPUs, summing to 48 s."]}}